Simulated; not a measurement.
{"material": "amorphous SiO₂/largely crystalline HfO₂ with an oxide layer of 50% Sr and 50% Ti", "family": "dipole layers between amorphous silica and largely crystalline hafnia", "design": {"dopant": "Sr", "codopant": "Ti", "share": 50}, "added_cations_1e14_per_cm2": {"Sr": 3.63, "Ti": 3.63}, "method": "Learned potentials made this structure. NEP89 quenched the two films, and PET-MAD relaxed them, and then, with every mass set to 25 u, melted the middle of the stack at 5000 K, held it at 3200 K for 4.5 ps, cooled it to 1400 K in 9 ps and then to 100 K, and relaxed it. r²SCAN at 500 eV (PAW, Γ point, dipole correction) then relaxed it for up to 12 steps, towards 0.12 eV/Å. Atoms tagged 0 stayed where the potentials put them, and those tagged 2 moved as one body. The undoped stacks' and crystalline oxides' values were calculated beforehand in the DFT code, with the same PAW files. A threshold shift is the vacuum step of a blank, which is the same stack with a layer of HfO₂, less this stack's.", "check_against_measurements": "This method missed its check: for six elements, differences between mean shifts were 0.32 V off, where 0.25 was allowed and predicting no change gives 0.44. That supports a large change's direction, and not its size. The other quantities are unchecked. Measured with Sr alone, in other stacks: the most negative of five caps of unknown dose (Kirsch et al., Applied Physics Letters, 2008), whose shifts were 0.25 to 0.6 V in size (Sivasubramani et al., VLSI Symposium 2007). Measured with Ti alone, in other stacks: about +0.25 V for 1 nm of its oxide (Maeng et al., Applied Physics Letters 96, 082905, 2010).", "limits": "There is no silicon channel, gate metal or fixed charge, and the layer was put at the interface by hand. The potentials have no explicit long-range electrostatics. PET-MAD's energies favour large dipoles more than r²SCAN's do, so it probably exaggerates differences between layers. The slab's free faces can set its gap. The melt's height is fixed by an assumed volume for each oxide, which the added thickness mostly repeats.", "note": "This is one small glass. Its step scatters from glass to glass by 0.6 to 1.2 V, depending on the layer, so only the mean of many is a prediction. A state's shares are as the DFT code divides it among the atoms, and another division would give other shares.", "zero_of_the_shifts": "The blank only adds HfO₂ to HfO₂, which should shift nothing, yet its vacuum step lies 0.26 ± 0.05 V from that of the stack with no layer, for an unknown cause. So the zero of these shifts is unsure by about that much, and those from the blank were mostly more negative than the measured ones.", "threshold_shift_of_all_cells_V": {"mean": -0.597, "standard_error": 0.075, "cells": 128, "mean_from_the_stack_with_no_layer": -0.332}, "r2SCAN": {"vacuum_step_hafnia_less_silica_eV": -0.038, "slab_gap_eV": 3.118, "highest_filled_state_shares": {"Si": 0.0, "O": 0.94, "Hf": 0.05, "Sr": 0.0, "Ti": 0.0}, "lowest_empty_state_shares": {"Si": 0.02, "O": 0.22, "Hf": 0.02, "Sr": 0.01, "Ti": 0.73}, "threshold_shift_V": -1.334, "largest_force_left_eV_per_angstrom": 0.089, "dopants": {"Sr": {"effective_coordination_number": 5.12, "oxygen_bond_angstrom": 2.508, "share_of_its_oxygens_on_Si": 0.71, "share_of_its_oxygens_on_Hf": 0.35}, "Ti": {"effective_coordination_number": 4.09, "oxygen_bond_angstrom": 1.843, "share_of_its_oxygens_on_Si": 0.5, "share_of_its_oxygens_on_Hf": 0.44}}, "Si_O_Si_bridges": 41, "oxygens_on_one_Si": 14, "O_O_bonds": 0}, "structure_from_the_learned_potentials": {"cell_angstrom": [10.5, 10.5, 29.0], "elements": "Si Si Si O Si O Si O O O O Si Si Si Si O O Si O Si Si O O Si O Si O O Si O O Si O Si O Si Si O Si Si Si O O O O O O O O Si O O O O Si O O O O O O O O O O O O O O O O O O Hf Hf O O O O O O O O O Hf O O O O O O O O Hf O O O Hf O Hf O O Hf O Hf Hf Hf O O O Hf O O Hf Hf O O Hf O O Hf Hf O O O Hf Hf O O Hf Hf O Hf O O O O Hf Hf O O Hf O O Sr Sr O Ti O O O O O Ti O Sr O O Sr O Ti Ti O O", "tags": "10111100011101110101110110100110100001000111000001010100100100000101011121111211211122212221211122121122112222222211222211212111121121211212122111111111111111111111", "positions_angstrom": [[2.791, 6.638, 11.61], [4.583, 10.281, 6.25], [5.358, 5.237, 12.242], [6.546, 1.424, 16.489], [9.575, 3.209, 13.587], [8.493, 3.746, 10.173], [7.96, 3.932, 8.636], [3.571, 0.845, 5.493], [2.392, 4.998, 7.755], [0.515, 2.619, 14.104], [5.958, 6.928, 9.787], [7.006, 7.147, 11.02], [2.43, 1.911, 6.01], [2.796, 1.294, 11.412], [5.214, 2.734, 10.624], [3.025, 0.614, 9.931], [4.439, 0.126, 7.853], [1.792, 2.533, 15.129], [9.932, 1.533, 7.509], [8.287, 2.264, 10.924], [6.287, 8.632, 13.512], [4.286, 6.461, 12.15], [4.771, 2.489, 9.031], [0.605, 8.569, 12.03], [5.162, 4.316, 10.892], [3.667, 1.329, 8.655], [2.917, 6.328, 9.99], [2.744, 3.464, 5.581], [8.448, 7.494, 6.807], [5.663, 7.398, 14.289], [7.889, 8.577, 13.909], [3.612, 7.319, 6.538], [2.166, 8.118, 11.852], [7.721, 10.218, 6.069], [0.664, 5.128, 5.889], [2.115, 6.365, 8.586], [6.062, 6.389, 8.276], [6.685, 2.14, 11.086], [2.249, 4.91, 6.13], [8.604, 1.15, 8.362], [9.87, 1.815, 5.905], [4.284, 1.984, 11.702], [0.017, 8.549, 10.498], [8.524, 6.951, 10.385], [9.361, 3.34, 5.568], [0.924, 1.578, 5.44], [7.606, 2.42, 8.178], [9.434, 7.773, 8.085], [8.337, 8.736, 5.767], [9.861, 7.415, 9.575], [4.711, 6.505, 7.416], [1.664, 2.358, 11.334], [7.852, 10.403, 7.682], [5.383, 10.025, 13.797], [9.651, 4.77, 6.311], [9.295, 4.494, 7.884], [0.557, 6.304, 9.243], [6.132, 10.405, 5.724], [3.072, 6.178, 5.481], [0.114, 6.886, 17.805], [4.128, 8.732, 5.951], [7.008, 7.414, 7.501], [8.808, 6.131, 5.977], [6.715, 4.896, 8.266], [2.352, 7.602, 7.547], [9.952, 4.686, 12.964], [8.712, 0.802, 5.326], [2.747, 0.094, 12.511], [2.51, 1.845, 7.637], [6.524, 8.457, 11.836], [6.865, 5.886, 12.048], [8.859, 1.076, 9.953], [8.783, 1.624, 23.601], [3.429, 6.849, 19.333], [8.707, 10.145, 19.586], [6.136, 4.907, 16.366], [4.581, 1.641, 20.06], [8.752, 3.374, 21.646], [10.335, 3.464, 17.909], [6.94, 9.176, 16.581], [1.098, 8.61, 23.674], [4.747, 8.662, 20.001], [7.988, 5.4, 18.765], [8.251, 3.323, 14.443], [4.907, 5.112, 22.131], [8.786, 8.616, 23.61], [8.75, 10.363, 21.654], [10.037, 5.364, 15.441], [6.027, 3.365, 21.834], [3.537, 1.616, 23.613], [8.756, 6.874, 21.645], [1.523, 10.013, 18.009], [0.782, 6.868, 21.845], [3.279, 3.424, 19.539], [6.864, 0.119, 19.05], [10.095, 5.129, 20.083], [3.538, 8.607, 23.601], [7.496, 6.865, 23.227], [4.477, 10.313, 18.01], [10.163, 5.12, 22.132], [4.643, 5.039, 19.986], [7.081, 3.007, 18.882], [7.491, 3.37, 23.227], [3.504, 6.845, 21.653], [9.32, 6.9, 19.365], [3.085, 10.136, 19.522], [10.163, 8.615, 22.144], [3.497, 10.369, 21.656], [3.498, 3.356, 21.647], [3.536, 5.103, 23.607], [10.163, 1.617, 22.139], [1.096, 1.618, 23.669], [1.093, 5.118, 23.665], [7.494, 10.367, 23.235], [5.962, 8.748, 18.318], [2.283, 8.381, 19.852], [0.775, 3.367, 21.848], [2.248, 10.363, 23.244], [6.347, 8.613, 23.658], [0.776, 10.365, 21.861], [8.944, 3.57, 19.439], [6.08, 4.866, 18.253], [6.342, 5.116, 23.656], [10.254, 8.863, 15.638], [8.783, 5.124, 23.598], [0.821, 5.126, 16.99], [5.632, 1.573, 18.324], [8.592, 0.452, 14.791], [7.782, 8.264, 19.092], [2.246, 6.859, 23.238], [1.51, 8.471, 16.616], [2.678, 9.37, 15.197], [4.906, 1.617, 22.137], [10.044, 8.7, 20.053], [6.344, 1.622, 23.66], [9.74, 1.587, 19.898], [4.539, 3.291, 17.987], [4.914, 8.611, 22.134], [0.564, 1.34, 18.065], [6.022, 10.366, 21.85], [9.27, 0.292, 17.713], [2.247, 3.363, 23.236], [6.028, 6.862, 21.836], [2.278, 5.028, 18.748], [0.525, 4.195, 10.835], [7.63, 5.757, 14.686], [1.648, 6.64, 15.323], [7.859, 0.181, 16.419], [10.392, 7.476, 13.074], [2.099, 4.024, 15.734], [0.118, 9.914, 12.753], [5.329, 6.821, 18.221], [5.308, 4.477, 13.62], [9.471, 9.456, 14.17], [1.838, 5.618, 12.439], [4.115, 5.992, 15.414], [9.179, 2.301, 12.229], [2.098, 1.722, 19.33], [6.116, 2.316, 14.261], [1.247, 1.595, 16.305], [3.532, 10.472, 14.118], [0.552, 5.984, 13.959], [2.954, 7.371, 17.445], [3.182, 1.765, 14.611]]}, "structure_after_r2SCAN": {"cell_angstrom": [10.5, 10.5, 29.0], "elements": "Si Si Si O Si O Si O O O O Si Si Si Si O O Si O Si Si O O Si O Si O O Si O O Si O Si O Si Si O Si Si Si O O O O O O O O Si O O O O Si O O O O O O O O O O O O O O O O O O Hf Hf O O O O O O O O O Hf O O O O O O O O Hf O O O Hf O Hf O O Hf O Hf Hf Hf O O O Hf O O Hf Hf O O Hf O O Hf Hf O O O Hf Hf O O Hf Hf O Hf O O O O Hf Hf O O Hf O O Sr Sr O Ti O O O O O Ti O Sr O O Sr O Ti Ti O O", "tags": "10111100011101110101110110100110100001000111000001010100100100000101011121111211211122212221211122121122112222222211222211212111121121211212122111111111111111111111", "positions_angstrom": [[2.851, 6.619, 11.573], [4.583, 10.281, 6.25], [5.414, 5.224, 12.213], [6.716, 1.441, 16.391], [9.659, 3.207, 13.572], [8.497, 3.743, 10.168], [7.96, 3.932, 8.636], [3.571, 0.845, 5.493], [2.392, 4.998, 7.755], [0.61, 2.618, 14.05], [5.973, 6.938, 9.779], [7.037, 7.154, 10.998], [2.43, 1.911, 6.01], [2.823, 1.272, 11.41], [5.235, 2.727, 10.614], [3.036, 0.602, 9.924], [4.439, 0.126, 7.853], [1.914, 2.563, 15.04], [9.932, 1.533, 7.509], [8.308, 2.264, 10.925], [6.388, 8.648, 13.477], [4.341, 6.446, 12.127], [4.771, 2.489, 9.031], [0.678, 8.553, 11.986], [5.21, 4.311, 10.86], [3.667, 1.329, 8.655], [2.963, 6.321, 9.953], [2.744, 3.464, 5.581], [8.448, 7.494, 6.807], [5.761, 7.408, 14.238], [7.998, 8.57, 13.83], [3.612, 7.319, 6.538], [2.233, 8.099, 11.8], [7.721, 10.218, 6.069], [0.664, 5.128, 5.889], [2.115, 6.365, 8.586], [6.062, 6.389, 8.276], [6.705, 2.128, 11.082], [2.249, 4.91, 6.13], [8.604, 1.15, 8.362], [9.87, 1.815, 5.905], [4.3, 1.987, 11.683], [0.07, 8.545, 10.458], [8.551, 6.949, 10.371], [9.361, 3.34, 5.568], [0.924, 1.578, 5.44], [7.606, 2.42, 8.178], [9.434, 7.773, 8.085], [8.337, 8.736, 5.767], [9.882, 7.411, 9.566], [4.711, 6.505, 7.416], [1.68, 2.326, 11.33], [7.852, 10.403, 7.682], [5.509, 10.051, 13.754], [9.651, 4.77, 6.311], [9.295, 4.494, 7.884], [0.568, 6.291, 9.234], [6.132, 10.405, 5.724], [3.072, 6.178, 5.481], [0.302, 6.905, 17.72], [4.128, 8.732, 5.951], [7.008, 7.414, 7.501], [8.808, 6.131, 5.977], [6.715, 4.896, 8.266], [2.352, 7.602, 7.547], [10.012, 4.678, 12.936], [8.712, 0.802, 5.326], [2.822, 0.058, 12.489], [2.51, 1.845, 7.637], [6.576, 8.473, 11.797], [6.912, 5.881, 12.008], [8.868, 1.073, 9.948], [8.978, 1.649, 23.495], [3.623, 6.873, 19.232], [8.884, 10.164, 19.493], [6.304, 4.943, 16.284], [4.774, 1.668, 19.954], [8.947, 3.4, 21.541], [10.506, 3.468, 17.826], [7.125, 9.192, 16.474], [1.293, 8.635, 23.569], [4.936, 8.692, 19.891], [8.165, 5.418, 18.677], [8.356, 3.317, 14.457], [5.102, 5.137, 22.025], [8.981, 8.642, 23.505], [8.945, 10.388, 21.549], [10.177, 5.374, 15.414], [6.222, 3.391, 21.729], [3.732, 1.642, 23.507], [8.95, 6.899, 21.539], [1.69, 10.027, 17.927], [0.977, 6.894, 21.74], [3.474, 3.431, 19.444], [7.05, 0.138, 18.939], [10.279, 5.155, 19.974], [3.733, 8.632, 23.495], [7.691, 6.89, 23.121], [4.662, 10.341, 17.898], [10.358, 5.146, 22.026], [4.829, 5.057, 19.881], [7.263, 3.026, 18.783], [7.686, 3.395, 23.121], [3.698, 6.871, 21.547], [9.485, 6.924, 19.283], [3.283, 10.168, 19.423], [10.358, 8.64, 22.038], [3.692, 10.394, 21.55], [3.693, 3.382, 21.541], [3.731, 5.128, 23.501], [10.358, 1.643, 22.033], [1.291, 1.643, 23.563], [1.288, 5.143, 23.559], [7.689, 10.392, 23.129], [6.146, 8.771, 18.214], [2.486, 8.408, 19.739], [0.97, 3.393, 21.743], [2.442, 10.389, 23.138], [6.542, 8.638, 23.553], [0.971, 10.39, 21.755], [9.115, 3.593, 19.354], [6.26, 4.886, 18.161], [6.537, 5.142, 23.55], [10.383, 8.87, 15.577], [8.978, 5.15, 23.492], [0.975, 5.103, 16.969], [5.823, 1.6, 18.22], [8.732, 0.457, 14.696], [7.955, 8.285, 19.001], [2.441, 6.885, 23.132], [1.633, 8.455, 16.583], [2.801, 9.402, 15.161], [5.101, 1.642, 22.031], [10.224, 8.723, 19.944], [6.539, 1.648, 23.554], [9.927, 1.61, 19.801], [4.72, 3.308, 17.879], [5.109, 8.636, 22.028], [0.745, 1.348, 17.997], [6.217, 10.392, 21.744], [9.463, 0.299, 17.622], [2.442, 3.389, 23.13], [6.223, 6.887, 21.73], [2.456, 5.02, 18.643], [0.554, 4.176, 10.822], [7.773, 5.76, 14.603], [1.784, 6.696, 15.197], [8.036, 0.206, 16.346], [10.466, 7.463, 13.016], [2.21, 4.069, 15.617], [0.217, 9.913, 12.69], [5.507, 6.848, 18.127], [5.383, 4.445, 13.577], [9.586, 9.443, 14.11], [1.897, 5.584, 12.365], [4.238, 5.982, 15.368], [9.211, 2.302, 12.219], [2.287, 1.736, 19.243], [6.233, 2.289, 14.189], [1.425, 1.636, 16.243], [3.646, 10.488, 14.082], [0.666, 5.982, 13.934], [3.109, 7.352, 17.339], [3.295, 1.804, 14.505]]}, "run_times": ["melt and quench of 2 cells with the learned potential PET-MAD, 64 runs (164 atoms): 2,207 to 5,026 s each on 4 vCPUs (AMD EPYC, Intel Xeon).", "r²SCAN relaxation, 128 runs (164 atoms): 118 to 1,129 s each on 16 vCPUs (AMD EPYC, Intel Xeon).", "HSE06 single point, 4 runs (164 atoms): 443 to 894 s each on 16 vCPUs (AMD EPYC, Intel Xeon)."]}